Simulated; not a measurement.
{"formula": "Si2ON2", "space_group": "Cmc2_1", "property": "point defect", "of": {"defect": "interstitial Ti"}, "method": {"name": "DD-RSH-CAM supercell at one k-point, with the atoms relaxed from where r²SCAN left them after a search in PBEsol, and corrected for its size, with r²SCAN's changes of energy in a larger supercell of 160 atoms", "program": "VASP 6.6.1, with our DFT code for the band gap and the permittivities, and pydefect 0.10.1 for the correction", "known_error": "Only four levels of V to Ni in semiconductors were checked, which were 0.5 eV from measured ones on average and up to 1.2; those tests had no larger supercell and no relaxation in the hybrid. This method failed a later check on impurities of many sorts, though it would have passed without the cases in Ge. It missed 6 of 24 measured levels, and we allowed at most a fifth. With each missed one put at a band edge, it was off by 19% of the gap on average, and a guess of mid-gap by 28%. That leaves out 82 more, which it hadn't settled or hadn't been run for. Of the 17 in hosts other than Ge it missed 3, and was off by 14%, against that guess's 25%."}, "notes": ["Charges from +4 to −4 were calculated, in a supercell of 80 atoms whose images lie 10.5 Å apart. There, at one mean-value k-point, away from Γ, VASP relaxed 55 defect structures with PBEsol, and then, with r²SCAN, the best at each charge that the defect held. A relaxation stops, often at its first step in the second functional, once it is predicted to gain under 4 meV more in the first or 8 meV in the second, and that gain is counted. One that runs out of steps may have up to 50 meV left. The size correction (after Kumagai and Oba) uses a static permittivity of 5.3 to 6.4 by axis.", "Where Ti has a partly filled d or f shell, its levels are less sure, since its starting structures and spins come from semilocal functionals, and a hybrid too can misplace such a shell.", "Each charge's spin was chosen at a k-point that splits degenerate levels, and in PBEsol unless another came close there, so a higher one may be the true one. Only its likeliest places were calculated, so a lower one may have been missed. Only the nearest neighbours are listed, so longer bonds may be left out.", "The remaining notes are on the crystal's structure and ground state.", "The gap in r²SCAN is typically 20 to 30% too narrow, by our tests."], "caution": "Some of these results are doubtful; see the notes after them.", "values": {"host_band_gap_eV": 8.13, "stable_charges": null, "transition_levels": [{"charges": "+3/+2", "above_valence_band_eV": 1.3, "below_conduction_band_eV": 6.83}, {"charges": "+2/+1", "above_valence_band_eV": 4.99, "below_conduction_band_eV": 3.15}, {"charges": "+1/0", "above_valence_band_eV": 6.23, "below_conduction_band_eV": 1.9}, {"charges": "0/-1", "above_valence_band_eV": 6.38, "below_conduction_band_eV": 1.75}, {"charges": "-1/-3", "above_valence_band_eV": null, "below_conduction_band_eV": null}], "capture_of_a_carrier": {"charge_before": 1, "captures": "hole", "zero_phonon_line_eV": 4.99, "relaxation_energy_eV": 0.84, "mean_phonon_energy_meV": 83, "huang_rhys_factor": 10.1, "classical_barrier_to_nonradiative_capture_eV": 5.13, "emission_peak_if_radiative_eV": 4.15, "emission_width_at_300_K_eV": 0.65}}, "structure": {"cell": {"a": 8.885, "b": 5.501, "c": 4.856}, "sites": [["Si", "8b", 0.1768, 0.1506, 0], ["O", "4a", 0, 0.2108, 0.0513], ["N", "8b", 0.2183, 0.1241, 0.6552]], "relaxed_in": "r²SCAN", "starting_structure": "a measured one from the Crystallography Open Database"}, "ground_state": {"method": "r²SCAN", "program": "our DFT code", "energy_above_hull_meV_per_atom": 0, "magnetic_order": "none"}, "notes_on_the_results": {"notes": ["VASP then relaxed the perfect cell and nine of the defect's structures in DD-RSH-CAM, on the same lattice. The perfect cell's atoms moved by up to 0.10 Å, which gained 0.27 eV, and the defect's structures were given the same moves beforehand. The valence-band top is the perfect cell's highest level, moved by r²SCAN's step from its k-point to the true top. The gap of 8.13 eV is DD-RSH-CAM's by our DFT code on r²SCAN's structure, less the 0.11 eV by which relaxing narrowed it at the cell's k-point. DD-RSH-CAM's share of exact exchange falls from 100% at short range to 31% at long range, which is the inverse of the crystal's electronic permittivity, and is half way between at 0.3 Å.", "The study in r²SCAN has these doubts. The closed shell at a charge of −2 came out unstable beside a stable open one, from whose structure it wasn't started. So a lower form or spin of it may have been missed, and its energy and levels aren't settled. The hybrid started only from its structures, so a level beside a charge of −2 isn't settled here either.", "With r²SCAN, VASP also relaxed the states that are stable or nearly so in a larger supercell, of 160 atoms whose images lie 13.2 Å apart, and corrected them likewise. That changed their energies by 0.00 eV at +3, +0.02 eV at +2, +0.01 eV at +1, +0.09 eV at 0, +0.06 eV at −1, +0.16 eV at −2 and +0.19 eV at −3. DD-RSH-CAM wasn't run in that cell, and its energies at those charges are given the same changes.", "As the Fermi level rises through the gap, the defect's charge seems to go from +3 to +2, then +1, then 0, then −1, then −3. (+3/+2) lies 1.30 eV above the valence-band top and 6.83 eV below the conduction-band bottom. (+2/+1) lies 4.99 eV above the valence-band top and 3.15 eV below the conduction-band bottom. (+1/0) lies 6.23 eV above the valence-band top and 1.90 eV below the conduction-band bottom. (0/−1) lies 6.38 eV above the valence-band top and 1.75 eV below the conduction-band bottom. (−1/−3) isn't settled, and came out 7.49 eV above the valence-band top and 0.64 eV below the conduction-band bottom. It takes more than one electron at once (negative U), and there the charge −2 lies 0.27 eV higher.", "Counting from the valence-band top, the study from r²SCAN's energies, in HSE06's gap of 6.6 eV, has (+3/+2) at 0.94 eV; (+2/+1) at 3.64 eV; (+1/0) at 4.75 eV; (0/−1) at 5.09 eV; (−1/−3) at 5.92 eV. That puts (+3/+2) 5.67 eV, (+2/+1) 2.96 eV, (+1/0) 1.86 eV, (0/−1) 1.52 eV and (−1/−3) 0.69 eV below HSE06's conduction-band bottom. Not all of that study's levels are settled.", "At a charge of +3, with one unpaired electron and 93% of the atoms' spin on one Ti, it has 3 O at 2.08 to 2.44 Å and 2 N at 2.29 Å. At a charge of +2, with two unpaired electrons and 97% of the atoms' spin on one Ti, it has 2 O at 2.18 Å and 4 N at 2.40 to 2.61 Å. At a charge of +1, with three unpaired electrons and 96% of the atoms' spin on one Ti, it has 2 O at 2.24 to 2.28 Å and 4 N at 2.44 to 2.66 Å. At a charge of 0, with two unpaired electrons and 96% of the atoms' spin on one Ti, it has 2 N at 2.21 Å and 2 O at 2.29 to 2.34 Å, and one O atom has moved 1.2 Å away from it. At a charge of −1, with three unpaired electrons and 84% of the atoms' spin on one Ti, it has 2 N at 2.19 Å, 2 O at 2.26 to 2.34 Å and 2 Si at 2.47 Å, and one O atom has moved 1.4 Å away from it.", "At a charge of −4 it can rearrange, but the best such structure that was found misses being stable by 0.13 eV where it comes nearest: it has 2 N at 2.25 Å and 4 Si at 2.30 to 2.60 Å, and 2 O atoms have moved 1.1 to 1.2 Å away from it.", "The defect's own relaxation in DD-RSH-CAM gained 0.21 eV at +4, 0.08 eV at +3, 0.04 eV at +2, 0.03 eV at +1, 0.09 eV at 0, 0.16 eV at −1, 0.82 eV at −2, 0.13 eV at −3 and 0.13 eV at −4.", "At a charge of +1 the defect can capture a hole from the valence-band top, which frees 4.99 eV. The atoms then move, by 1.8 amu^½ Å in mass-weighted distance, and give 0.84 eV to phonons, so the emission peaks at 4.15 eV. Of that relaxation, 0.33 eV is the correction for the cell's size, mostly for the ions' polarisation beyond it. The motion and its forces are only those within the cell. By the forces that set off that motion, the phonons' mean energy is 83 meV, and so the Huang–Rhys factor is 10. That makes the band 0.62 eV wide at half its height in the cold, and 0.65 eV at 300 K. The two states' parabolas cross 5.1 eV up, which is the classical barrier to capture without light. Any error in DD-RSH-CAM's gap passes into these energies. Stiff modes rule the phonons' mean energy, so the Huang–Rhys factor is a lower bound. This isn't the light of a transition within Ti's own d or f shells, which wasn't calculated. This hybrid's light wasn't checked against measurement.", "The charge 0 is stable by only 0.07 eV, which is within this method's error, so it may not be stable at all. In our tests on nine oxides of Zn, Cd or main-group metals, DD-RSH-CAM's gap was always wider than the measured one, by 0.7 eV on average. So this gap may be too wide, and levels may lie nearer one edge or both than is given.", "This defect has no settled list of stable charges in r²SCAN, HSE06 or DD-RSH-CAM, so the functionals aren't compared on those, or on whether it has donor or acceptor levels. Of the levels that can be compared, (+3/+2) differs most: r²SCAN, HSE06 and DD-RSH-CAM put it 14%, 10% and 16% of the way up their gaps, and differ by 6% of the gap. Levels that aren't settled in r²SCAN, HSE06 or DD-RSH-CAM are left out of this comparison, and the functionals may differ more on those. These results aren't independent: each hybrid starts from r²SCAN's structures and spins and tries no other charge, and r²SCAN takes HSE06's band edges."]}, "run_times": {"this_property": ["Our DFT code, r²SCAN DFPT permittivity and Born charges with their ground state (10 atoms, 72 k-points, further k-points of its own for the field's response): 9 s on 4 vCPUs (AMD EPYC).", "Our DFT code, RPA@r²SCAN dielectric matrix at one q-point with its ground state (10 atoms, 6 k-points, 1,065 empty bands, 150 eV screening cutoff): 17 s on 16 vCPUs (AMD EPYC).", "Our DFT code, DD-RSH-CAM single point (10 atoms, 60 k-points): 16 s on 16 vCPUs (AMD EPYC).", "Our DFT code, DD-RSH-CAM's screened stand-in single point with band energies (10 atoms, 60 k-points, bands at 2 k-points): 23 s on 16 vCPUs (AMD EPYC).", "Our DFT code, r²SCAN single point (10 atoms, 72 k-points): 4 s on 4 vCPUs (AMD EPYC).", "Our DFT code, HSE06 single point with band energies (10 atoms, 60 k-points, bands at 2 k-points): 28 s on 16 vCPUs (AMD EPYC).", "Our DFT code, r²SCAN single point with band energies (10 atoms, 180 k-points, bands at 4 k-points): 5 s on 4 vCPUs (AMD EPYC).", "Our DFT code, r²SCAN DFPT Γ-point phonons, permittivity and Born charges with their ground state (10 atoms, 72 k-points, further k-points of its own for the field's response): 14 s on 16 vCPUs (AMD EPYC).", "pydefect, finite-size charge corrections, 71 runs: 1 to 4 s each on 4 vCPUs (AMD EPYC), summing to 2.8 min.", "Its runs, timed or not, include those on the perfect crystal, and the semilocal search for the defect's structures."]}}